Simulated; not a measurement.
{"formula": "LuAg2", "space_group": "I4/mmm", "property": "relaxed structure and ground state", "method": {"name": "vdW-DF-cx", "program": "VASP 6.6.1", "in_general": "The crystal is relaxed with density functional theory in VASP, a plane-wave PAW code, using vdW-DF-cx, a nonlocal van der Waals functional, with spin. DFT starts from a learned potential's guess (PET-MAD or PET-OMat) where that lies near the starting structure, and from the starting structure too where the guess goes far. A few collinear magnetic orders are tried wherever a moment survives, and the relaxation keeps the starting symmetry unless such an order lowers it. All this is at 0 K, for perfectly ordered crystals, without zero-point energy, spin–orbit coupling or a Hubbard U. VASP gives the energies, forces and stresses, and our own optimiser moves the atoms and the cell, with the stress corrected for the finite cutoff."}, "values": {"volume_Å3_per_atom": 19.58, "density_g_per_cm3": 11.04, "formation_energy_eV_per_atom": -0.344, "band_gap_eV": 0.0, "magnetic_order": "none"}, "structure": {"cell": {"a": 3.606, "c": 9.037}, "sites": [["Lu", "2a", 0, 0, 0], ["Ag", "4e", 0, 0, 0.3308]], "relaxed_in": "vdW-DF-cx", "starting_structure": "a calculated one from the Materials Project", "before_relaxation": {"space_group": "I4/mmm", "cell": {"a": 3.638, "c": 9.055}, "sites": [["Lu", "2a", 0, 0, 0], ["Ag", "4e", 0, 0, 0.3316]]}}, "notes_on_the_results": {"notes": ["Relaxed LuAg₂: space group I4/mmm, 3 atoms in the primitive cell, 19.58 Å³ per atom, 11.04 g/cm³", "Neighbours: Lu has 10 Ag (8 at 2.97 and 2 at 2.99 Å) and 4 Lu at 3.61 Å. Ag has 5 Ag (4 at 2.94 and 1 at 3.06 Å) and 5 Lu (4 at 2.97 and 1 at 2.99 Å).", "Formation energy: −0.344 eV per atom, from hcp Lu (space group P6_3/mmc) and fcc Ag (space group Fm-3m).", "Magnetism: no moments. No lower state came from starting with parallel spins.", "Band gap (vdW-DF-cx): none, so it is a metal. The density of states at the Fermi level, averaged over about 0.1 eV, is 0.35 per eV per atom."]}, "run_times": {"this_calculation": ["VASP, vdW-DF-cx single point, 3 runs (3 atoms, light settings): from 26 s (400 k-points) to 38 s (400 k-points, spin-polarised) on 16 vCPUs, summing to 93 s.", "The learned potential PET-OMat, finite-difference Hessian to precondition DFT's relaxation, 2 runs (3 atoms): 8 to 10 s each on 4 vCPUs (Intel Xeon).", "VASP, vdW-DF-cx relaxation, 2 runs (3 atoms, 3 steps): 1.8 min (400 k-points) and 4.1 min (1,944 k-points) on 16 vCPUs.", "VASP, vdW-DF-cx single point with band energies (3 atoms, 864 k-points, bands at 184 k-points): 75 s on 16 vCPUs (Intel Xeon).", "Together these used 2.3 vCPU-hours."]}}